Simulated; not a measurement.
{"formula": "K4As2O7", "space_group": "C2/c", "property": "relaxed structure and formation energy", "method": {"name": "r²SCAN", "program": "dft", "known_error": "On oxides and halides in our tests, it missed measured formation enthalpies by 0.07 eV per atom and volumes by 1% on average. Its competing phases and elements may have used any of our builds. Put on one zero, their energies agreed within 0.13 meV per atom in nine of ten, but about one magnetic run in fifty ended in another state."}, "notes": ["A learned potential took the relaxation's first steps, and DFT finished it. No distortion of lower symmetry was looked for, except any that an order of spins or orbitals brings, so the crystal may be unstable against one.", "The hull is built from a list of measured and predicted phases of these elements, in the same method. Most of those were relaxed by a learned potential and then loosely by DFT, which in a few left the potential's cell as it was.", "A label such as K1 counts that element's sites, in the structure's order.", "The formation energy is relative to bcc K, black As (not its usual form) and O₂ molecules.", "The gap in r²SCAN is typically 20 to 30% too narrow, by our tests."], "caution": "Some of these results are doubtful; see the notes after them.", "values": {"formation_energy_eV_per_atom": -1.829, "energy_above_hull_meV_per_atom": 0, "cohesive_energy_eV_per_atom": 4.06, "band_gap_eV": 4.31, "gap_is_direct": false, "least_direct_gap_eV": 4.34, "density_g_per_cm3": 2.91, "volume_Å3_per_atom": 18.34, "magnetic_order": "none", "dimensions_of_bonding": 3, "is_polar": false, "nearest_neighbours_Å": {"As–O": 1.66, "K–O": 2.6}, "neighbours": {"K1": "6 O (5 at 2.62 to 2.75 and 1 at 3.37 Å) [1 more O at 3.81 Å]", "K2": "6 O at 2.60 to 3.20 Å [1 more O at 3.79 Å]", "As": "4 O (1 at 1.66, 2 at 1.67 and 1 at 1.81 Å) [AsO₄ tetrahedron, angles 101 to 115°]", "O1": "2 As at 1.81 Å (124° apart) and 4 K (2 at 3.07 and 2 at 3.37 Å)", "O2": "1 As at 1.67 Å and 4 K (3 at 2.68 to 2.81 and 1 at 3.20 Å)", "O3 and O4": "1 As at 1.66 to 1.67 Å and 3 K at 2.60 to 2.75 Å"}, "shortest_distances_of_other_pairs_Å": {"K–K": 3.48, "K–As": 3.49}, "lowest_mixture_of_other_formulas": [{"formula": "K5As3O10", "space_group": "P2_12_12_1", "share_of_atoms": 0.692, "formation_energy_eV_per_atom": -1.796, "structure_is_from": "the Materials Project"}, {"formula": "K3AsO4", "space_group": "Pnma", "share_of_atoms": 0.308, "formation_energy_eV_per_atom": -1.88, "structure_is_by_analogy": true}], "energy_above_that_mixture_meV_per_atom": -7}, "structure": {"cell": {"a": 6.489, "b": 11.19, "c": 13.191, "beta": 95.2}, "sites": [["K", "8f", 0.1551, 0.1927, 0.3751], ["K", "8f", 0.2025, 0.4667, 0.8998], ["As", "8f", 0.1455, 0.1358, 0.8545], ["O", "4e", 0, 0.9407, 0.25], ["O", "8f", 0.0277, 0.161, 0.5612], ["O", "8f", 0.1826, 0.4689, 0.1056], ["O", "8f", 0.2505, 0.2581, 0.8089]], "relaxed_in": "r²SCAN", "before_relaxation": {"source": "a guess, made by putting other elements into another crystal's structure, and relaxing or resizing it with learned potentials", "space_group": "C2/c", "cell": {"a": 6.497, "b": 11.117, "c": 13.24, "beta": 93.77}, "sites": [["K", "8f", 0.1521, 0.1916, 0.3742], ["K", "8f", 0.1978, 0.4694, 0.8996], ["As", "8f", 0.1415, 0.1372, 0.8541], ["O", "4e", 0, 0.9394, 0.25], ["O", "8f", 0.0355, 0.1617, 0.5617], ["O", "8f", 0.1871, 0.4679, 0.1071], ["O", "8f", 0.247, 0.2611, 0.8092]]}}, "notes_on_the_results": {"notes": ["Through its 4 O, As shares a corner with 1 As (As–O–As 124°). That count leaves out K.", "Learned potentials relaxed some other structures of this formula and put them higher, and DFT didn't calculate them, so one may still be lower. The nearest is in space group P6_3/mmc, and is estimated to lie about 50 meV per atom higher.", "The relaxed crystal is itself among the listed phases, one built by analogy with a form of Na₄As₂O₇.", "No moments survive from a start with parallel spins.", "The band gap is indirect, from a point near k = (0.38, 0.06, 0.32) to Γ. The least direct gap lies at Γ. Here k is in the reciprocal axes of the conventional cell."]}, "run_times": {"relaxation_and_ground_state": ["The learned potential PET-MAD, first guess at the structure, which DFT may not use (26 atoms): 16 s on 4 vCPUs (AMD EPYC).", "r²SCAN single point, 2 runs (26 atoms): 15 s (24 k-points, spin-polarised) and 26 s (108 k-points) on 16 vCPUs.", "r²SCAN relaxation (26 atoms, 24 k-points, 5 steps): 11 s on 16 vCPUs (Intel Xeon).", "r²SCAN single point with band energies, 2 runs (26 atoms, 24 k-points): 9 s (bands at 39 k-points) and 24 s (bands at 81 k-points) on 16 vCPUs (Intel Xeon).", "Together these used 24 vCPU-minutes."]}}